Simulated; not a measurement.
{"formula": "K2Cr2TiS6", "space_group": "C2/m", "property": "magnetic ground state among collinear orders", "method": {"name": "r²SCAN", "program": "dft", "known_error": "On insulators without a U in our tests, it told rightly whether a magnet has a net moment or is an antiferromagnet in 124 of 135, missed measured ordered moments by 0.4 μB on average, and gave an order to 9 of 22 that really have none. Its competing phases and elements may have used any of our builds. Put on one zero, their energies agreed within 0.13 meV per atom in nine of ten, but about one magnetic run in fifty ended in another state."}, "notes": ["The moments are spins alone, and a site's is that within a sphere whose radius is about 0.4 of its atom's shortest bond.", "A label such as S1 counts that element's sites, in the structure's order."], "caution": "Some of these results are doubtful; see the notes after them.", "structure": {"cell": {"a": 6.09, "b": 10.589, "c": 7.702, "beta": 105.32}, "sites": [["K", "4g", 0, 0.1654, 0], ["Cr", "4h", 0, 0.3321, 0.5], ["Ti", "2c", 0, 0, 0.5], ["S", "4i", 0.278, 0, 0.321], ["S", "8j", 0.2284, 0.1668, 0.6802]], "relaxed_in": "r²SCAN", "starting_structure": "a calculated one from the Alexandria database"}, "values": {"magnetic_order": "antiferromagnetic", "kind_of_order_is_decided_in_this_method": false, "net_moment_μB_per_formula_unit": 0.0, "site_moments_μB": {"Cr": [2.73, -2.73], "S1": [0.04, -0.04], "S2": [0.04, -0.04, 0.0]}, "list_of_orders": [{"order": "spins opposed in none of the Cr–Cr pairs at 3.52 Å, none at 3.55 Å and all at 7.69 Å", "energy_meV_per_magnetic_atom": -0.1}, {"order": "parallel spins", "energy_meV_per_magnetic_atom": 0}, {"order": "the ground state's order (spins opposed in half of the Cr–Cr pairs at 3.52 Å, none at 3.55 Å and all at 7.69 Å)", "energy_meV_per_magnetic_atom": 0.5}, {"order": "spins opposed in half of the Cr–Cr pairs at 3.52 Å, none at 3.55 Å and none at 7.69 Å", "energy_meV_per_magnetic_atom": 0.5}, {"order": "spins opposed in all of the Cr–Cr pairs at 3.52 Å, all at 3.55 Å and all at 7.69 Å", "energy_meV_per_magnetic_atom": 11.6}]}, "ground_state": {"method": "r²SCAN", "program": "dft", "energy_above_hull_meV_per_atom": 0}, "notes_on_the_results": {"notes": ["The lowest orders lie so close that the rougher and the final runs rank them differently, so the kind of order isn't decided.", "By their coarse meshes of k-points, the list's energies can be several meV off.", "Spins are opposed in half of the Cr–Cr pairs at 3.51 Å and in none at 3.56 Å. The spins form (1 1 −1) layers 1.6 to 3.2 Å apart, two up and two down.", "This is the lowest state found from 14 collinear starts. The list's distances and energies, per Cr, are from rougher runs with fewer k-points, on the structure relaxed from parallel spins. With the two compared states relaxed and with the full k-points, this state lies 1.4 meV per Cr below parallel spins. The order that is lowest in the list has no final run to set against this one, so the pattern of the opposed spins is in doubt. The list leaves out further states, from +0.9 up.", "In its magnetic order, a distortion shifts atoms by up to 0.01 Å, which is averaged out in the structure that is given.", "Without a U, the gap in r²SCAN of a compound with moments on an open d shell can be several times too narrow."]}}